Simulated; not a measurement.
{"series": "Reduction of Sb(V) with only water's ligands, at a net charge of q, to Sb(III), with a proton for each electron", "what_changes": "the net charge q, by protons", "about": "These values are gathered from the members' own records, and the series may have further members that aren't given here. A pair of members is compared in the methods that have both. The methods disagree on it if two put it in opposite orders, each by more than any stated margin, and it's otherwise too close to tell if one is within that margin. Signs are counted likewise. A percentage is null where the mean size is within the margin. Agreement between methods doesn't show that they're right.", "quantities": [{"quantity": "standard potential against the hydrogen electrode, in V, with 12 outer waters", "methods_and_checks": ["Single points in def2-TZVPD and SMD water, with any CCSD(T) in a local approximation (DLPNO) and near its basis limit, on B3LYP-D4's structures and vibrations of the lowest forms that a learned potential proposed, at 25 °C. Any CCSD(T) has ωB97M-V's outer waters. All methods share their arrangements, which scatter by about 6 kJ/mol a solute, so small differences between members may be chance. Against 76 potentials that were measured, or follow from measured constants, ωB97M-V's values with 12 outer waters were 0.20 V off on average (34% of their mean size), with a mean error of +0.12. The other methods' average misses were: PBE0-D3(BJ) 0.19, r²SCAN-D4 0.31, CCSD(T) 0.08 (on 12). Between like-charged cases that differ only in the ion or the ligand, the 104 changes were off by 35% of their measured mean size, and 96% of the 83 of 0.2 V or more had the right sign. Within one oxidation state, the 46 changes were off by 14% of their measured mean size, and 100% of the 35 of 0.2 V or more had the right sign. The check of ωB97M-V, whose marks were 0.3 V, 50% and 85%, was passed."], "members": [{"member": "q = +1", "note": "[Sb(OH)₄(H₂O)₂]⁺ + 2 H⁺ + 2 e⁻ ⇌ [Sb(OH)₂(H₂O)₂]⁺ + 2 H₂O.", "ωB97M-V": 0.64, "PBE0-D3(BJ)": 0.71, "r²SCAN-D4": 0.54, "CCSD(T)": 0.59}, {"member": "q = 0", "note": "[Sb(OH)₅(H₂O)] + 2 H⁺ + 2 e⁻ ⇌ [Sb(OH)₃] + 3 H₂O.", "ωB97M-V": 0.55, "PBE0-D3(BJ)": 0.64, "r²SCAN-D4": 0.47, "CCSD(T)": 0.56}, {"member": "q = −1", "note": "[Sb(OH)₆]⁻ + 2 H⁺ + 2 e⁻ ⇌ [Sb(OH)₄]⁻ + 2 H₂O.", "ωB97M-V": 0.29, "PBE0-D3(BJ)": 0.39, "r²SCAN-D4": 0.23, "CCSD(T)": 0.25}], "agreement": {"margin": 0.05, "all methods": {"on_each_member's_sign": {"agree": 3, "disagree": 0}, "on_each_pair's_order": {"agree": 2, "disagree": 0, "too_close_to_tell": 1}}, "PBE0-D3(BJ) against ωB97M-V": {"on_each_member's_sign": {"agree": 3, "disagree": 0}, "on_each_pair's_order": {"agree": 3, "disagree": 0}, "mean_difference": 0.0867, "mean_absolute_difference_as_percent_of_the_mean_size": 17.6, "mean_absolute_difference_in_changes_between_members_as_percent_of_their_mean_size": 8.6}, "r²SCAN-D4 against ωB97M-V": {"on_each_member's_sign": {"agree": 3, "disagree": 0}, "on_each_pair's_order": {"agree": 3, "disagree": 0}, "mean_difference": -0.08, "mean_absolute_difference_as_percent_of_the_mean_size": 16.2, "mean_absolute_difference_in_changes_between_members_as_percent_of_their_mean_size": 11.4}, "CCSD(T) against ωB97M-V": {"on_each_member's_sign": {"agree": 3, "disagree": 0}, "on_each_pair's_order": {"agree": 2, "disagree": 0, "too_close_to_tell": 1}, "mean_difference": -0.0267, "mean_absolute_difference_as_percent_of_the_mean_size": 6.8, "mean_absolute_difference_in_changes_between_members_as_percent_of_their_mean_size": 17.1}}}, {"quantity": "standard potential against the hydrogen electrode, in V, with no outer waters", "methods_and_checks": ["Single points in def2-TZVPD and SMD water, with any CCSD(T) in a local approximation (DLPNO) and near its basis limit, on B3LYP-D4's structures and vibrations of the lowest forms that a learned potential proposed, at 25 °C. Each species' form was chosen by ωB97M-V, allowing for outer waters, and so needn't be its lowest without them, or in another method. Against 76 potentials that were measured, or follow from measured constants, ωB97M-V's values with no outer waters were 0.47 V off on average (83% of their mean size), with a mean error of +0.43. The other methods' average misses were: PBE0-D3(BJ) 0.36, r²SCAN-D4 0.27, LC-ωPBE-D3(BJ) 0.44, CCSD(T) 0.29 (on 12). Between like-charged cases that differ only in the ion or the ligand, the 104 changes were off by 29% of their measured mean size, and 99% of the 83 of 0.2 V or more had the right sign. Within one oxidation state, the 46 changes were off by 18% of their measured mean size, and 100% of the 35 of 0.2 V or more had the right sign. The check of ωB97M-V, whose marks were 0.3 V, 50% and 85%, was missed."], "members": [{"member": "q = +1", "note": "[Sb(OH)₄(H₂O)₂]⁺ + 2 H⁺ + 2 e⁻ ⇌ [Sb(OH)₂(H₂O)₂]⁺ + 2 H₂O.", "ωB97M-V": 0.86, "PBE0-D3(BJ)": 0.88, "r²SCAN-D4": 0.72, "LC-ωPBE-D3(BJ)": 0.78, "CCSD(T)": 0.82}, {"member": "q = 0", "note": "[Sb(OH)₅(H₂O)] + 2 H⁺ + 2 e⁻ ⇌ [Sb(OH)₃] + 3 H₂O.", "ωB97M-V": 0.81, "PBE0-D3(BJ)": 0.84, "r²SCAN-D4": 0.68, "LC-ωPBE-D3(BJ)": 0.75, "CCSD(T)": 0.82}, {"member": "q = −1", "note": "[Sb(OH)₆]⁻ + 2 H⁺ + 2 e⁻ ⇌ [Sb(OH)₄]⁻ + 2 H₂O.", "ωB97M-V": 0.36, "PBE0-D3(BJ)": 0.39, "r²SCAN-D4": 0.25, "LC-ωPBE-D3(BJ)": 0.27, "CCSD(T)": 0.32}], "agreement": {"margin": 0.05, "all methods": {"on_each_member's_sign": {"agree": 3, "disagree": 0}, "on_each_pair's_order": {"agree": 2, "disagree": 0, "too_close_to_tell": 1}}, "PBE0-D3(BJ) against ωB97M-V": {"on_each_member's_sign": {"agree": 3, "disagree": 0}, "on_each_pair's_order": {"agree": 2, "disagree": 0, "too_close_to_tell": 1}, "mean_difference": 0.0267, "mean_absolute_difference_as_percent_of_the_mean_size": 3.9, "mean_absolute_difference_in_changes_between_members_as_percent_of_their_mean_size": 2.0}, "r²SCAN-D4 against ωB97M-V": {"on_each_member's_sign": {"agree": 3, "disagree": 0}, "on_each_pair's_order": {"agree": 2, "disagree": 0, "too_close_to_tell": 1}, "mean_difference": -0.127, "mean_absolute_difference_as_percent_of_the_mean_size": 18.7, "mean_absolute_difference_in_changes_between_members_as_percent_of_their_mean_size": 6.0}, "LC-ωPBE-D3(BJ) against ωB97M-V": {"on_each_member's_sign": {"agree": 3, "disagree": 0}, "on_each_pair's_order": {"agree": 2, "disagree": 0, "too_close_to_tell": 1}, "mean_difference": -0.0767, "mean_absolute_difference_as_percent_of_the_mean_size": 11.3, "mean_absolute_difference_in_changes_between_members_as_percent_of_their_mean_size": 6.0}, "CCSD(T) against ωB97M-V": {"on_each_member's_sign": {"agree": 3, "disagree": 0}, "on_each_pair's_order": {"agree": 2, "disagree": 0, "too_close_to_tell": 1}, "mean_difference": -0.0233, "mean_absolute_difference_as_percent_of_the_mean_size": 4.4, "mean_absolute_difference_in_changes_between_members_as_percent_of_their_mean_size": 10.0}}}]}